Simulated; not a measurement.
{"formula": "RbLaSe2", "space_group": "R-3m", "property": "quasiparticle band gap", "method": {"name": "G₀W₀ from r²SCAN, without phonons or spin–orbit coupling, but for the values that name the coupling", "program": "dft", "known_error": "In our tests on 44 semiconductors without heavy atoms, none an oxide, G₀W₀ from r²SCAN missed the measured band gap by 0.15 eV on average, and was more often too wide."}, "notes": ["For the gap with spin–orbit coupling, each band edge is moved as the coupling moves it in r²SCAN.", "Excitons absorb light below this gap: by some tens of meV in a covalent semiconductor, by up to several tenths of an eV in an oxide, and by 1 to 4 eV where molecular ions or separate groups, such as NO₂⁻ or VO₄³⁻, hold them.", "The DFT code gives the quasiparticle levels, and our own scripts extrapolate them in plane waves and k-points and interpolate them onto a denser mesh of k-points.", "Coordinates of k are in the reciprocal axes of the conventional cell."], "structure": {"cell": {"a": 4.44, "c": 23.639}, "sites": [["Rb", "3a", 0, 0, 0], ["La", "3b", 0, 0, 0.5], ["Se", "6c", 0, 0, 0.235]], "relaxed_in": "r²SCAN+rVV10", "starting_structure": "a measured one from the Crystallography Open Database"}, "values": {"band_gap_eV": 3.62, "gap_type": "indirect", "valence_top_at": "Γ", "conduction_bottom_at": "zone-boundary point k = (0, 0.5, 1)", "least_direct_gap_eV": 4.02, "least_direct_gap_at": "zone-boundary point k = (0, 0.5, 1)", "numerical_error_eV": 0.07, "quasiparticle_weight_at_valence_top": 0.77, "quasiparticle_weight_at_conduction_bottom": 0.8, "gap_between_the_same_states_in_r²SCAN_eV": 2.63, "gap_between_the_same_states_with_bare_exchange_eV": 7.3, "band_gap_with_spin_orbit_eV": 3.49, "least_direct_gap_with_spin_orbit_eV": 3.9}, "ground_state": {"method": "r²SCAN+rVV10", "program": "dft", "energy_above_hull_meV_per_atom": 0, "band_gap_eV": 2.58, "magnetic_order": "none"}, "notes_on_the_results": {"notes": ["G₀W₀ starts from r²SCAN without rVV10, whose gap on this structure is 2.63 eV.", "On 49 k-points, with the screening and the empty bands cut off at 100 eV, G₀W₀'s gap is an unconverged 3.35 eV. Extrapolating the mesh, from 32 and 49 points, changes that by +0.01 eV. Extrapolating the basis, by runs with harder PAW files and cutoffs of up to 260 eV on a coarser mesh, and by a remainder that is fitted to higher cutoffs in small cells, changes it by +0.25 eV. The numerical error is about ±0.07 eV, mostly from the basis."]}, "run_times": {"this_property": ["G₀W₀@r²SCAN quasiparticle energies with their ground state, 6 runs (4 atoms): from 6 s (4 k-points, 332 bands, 100 eV screening cutoff) to 23 s (4 k-points, 1,307 bands, 260 eV screening cutoff) on 4 vCPUs (Intel Xeon), summing to 71 s.", "r²SCAN+rVV10 single point with band energies (4 atoms, 75 k-points, bands at 11 k-points): 4 s on 4 vCPUs (Intel Xeon).", "r²SCAN single point, 2 runs (4 atoms): 6 s (75 k-points) and 9 s (338 k-points) on 4 vCPUs (AMD EPYC).", "r²SCAN single point with band energies, 2 runs (4 atoms, 75 k-points): 5 s (bands at 8 k-points) and 11 s (bands at 51 k-points) on 4 vCPUs (AMD EPYC).", "r²SCAN+SOC single point with band energies (4 atoms, 75 k-points, with a search for the band edges over many further k-points): 8 s on 16 vCPUs (Intel Xeon).", "Together these used 9.2 vCPU-minutes."]}}